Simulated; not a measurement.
{"formula": "C10H8Br2Fe", "space_group": "P2_1", "property": "band gap under pressure", "method": {"name": "r²SCAN+rVV10, from cells of slightly less and more volume with the shape and atoms relaxed, at 0 K", "program": "dft", "known_error": "In our tests of r²SCAN on nine mostly stiff crystals without moments, the gap's dE/d ln V was on average 1.0 eV from the measured one and its dE/dP 7 meV per GPa, though a soft crystal's error per GPa can be many times that."}, "notes": ["Its molecules, chains or layers are only weakly bound to one another, so the modulus, and any slope per GPa, is rough.", "The remaining notes are on the crystal's structure and ground state.", "In a crystal of molecules, the gap in r²SCAN+rVV10 was typically 35 to 45% narrower than by G₀W₀ in our tests."], "caution": "Some of these results are doubtful; see the notes after them.", "structure": {"cell": {"a": 6.171, "b": 9.968, "c": 7.752, "beta": 98.31}, "sites": [["Fe", "2a", 0.137, -0.0008, 0.2776], ["C", "2a", -0.0032, 0.1486, 0.1205], ["C", "2a", 0.0286, 0.3268, 0.6928], ["C", "2a", 0.0709, 0.9828, 0.5261], ["C", "2a", 0.0759, 0.0444, 0.0198], ["C", "2a", 0.1076, 0.433, 0.5952], ["C", "2a", 0.1765, 0.1992, 0.2396], ["C", "2a", 0.1985, 0.8115, 0.3713], ["C", "2a", 0.2618, 0.9074, 0.5052], ["C", "2a", 0.3052, 0.0325, 0.0774], ["C", "2a", 0.3692, 0.127, 0.2136], ["H", "2a", 0.0189, 0.484, 0.0793], ["H", "2a", 0.0641, 0.066, 0.6143], ["H", "2a", 0.1211, 0.27, 0.797], ["H", "2a", 0.1714, 0.6816, 0.8903], ["H", "2a", 0.1668, 0.2753, 0.3377], ["H", "2a", 0.2737, 0.4702, 0.613], ["H", "2a", 0.4245, 0.9199, 0.5758], ["H", "2a", 0.4683, 0.6411, 0.7161], ["Br", "2a", 0.3817, 0.6764, 0.3027], ["Br", "2a", 0.4932, 0.9154, 0.9783]], "relaxed_in": "r²SCAN+rVV10", "starting_structure": "a measured one from the Crystallography Open Database"}, "values": {"gap_slope_with_pressure_meV_per_GPa": 6.6, "gap_slope_with_log_volume_eV": -0.08, "least_direct_gap_slope_with_log_volume_eV": -0.28, "hydrostatic_bulk_modulus_GPa": 11.5}, "ground_state": {"method": "r²SCAN+rVV10", "program": "dft", "energy_above_hull_meV_per_atom": 287, "band_gap_eV": 3.07, "magnetic_order": "none"}, "notes_on_the_results": {"notes": ["With 2% less and more volume (steps of 0.02 in ln V), and the shape and atoms relaxed, the pressure changes by +0.25 and −0.21 GPa, which is a bulk modulus of 11.5 GPa. Each 1% of volume changes a by 0.41%, b by 0.27% and c by 0.30%, and the angles too.", "The r²SCAN+rVV10 gap changes by +2 meV when squeezed and by −1 meV when stretched, so dE/d ln V is −0.08 eV and dE/dP is 6.6 meV per GPa.", "The least direct gap changes by +6 meV when squeezed and by −5 meV when stretched, so its dE/d ln V is −0.28 eV and its dE/dP is 24.6 meV per GPa.", "A slope of under 1 eV in the volume is within the method's error, so even its sign is unsure."]}, "run_times": {"this_property": ["r²SCAN+rVV10 relaxation in a fixed cell, 9 runs (42 atoms, 80 k-points): from 29 s (1 step) to 1.7 min (6 steps) on 16 vCPUs, summing to 8.7 min.", "r²SCAN+rVV10 single point with band energies, 3 runs (42 atoms, 24 k-points, bands at 29 k-points): 14 to 21 s each on 16 vCPUs (Intel Xeon), summing to 53 s.", "Together these used 2.6 vCPU-hours."]}}